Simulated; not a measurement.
{"formula": "CsMnIn2Cl5", "space_group": "I4/mcm", "property": "refractive index and optical absorption", "method": {"name": "r²SCAN+U+rVV10 by independent particles, moved to HSE06's gap, without excitons, local fields, phonons or spin–orbit coupling", "program": "dft", "known_error": "We have no test on magnets, and in our tests on 54 other crystals with direct gaps over 1.2 eV, it missed the refractive index measured below the gap by 3% on average."}, "notes": ["In a magnet one shift for all transitions is crude, and those within an ion's own shell, which colour many such crystals, are missing.", "Spin–orbit coupling, which is left out, may change the gap and this spectrum.", "The onsets share the error of HSE06's gap. We have no test on such magnets, and in our tests on 44 magnetic insulators of 3d metals HSE06 missed the measured gap by 0.7 eV on average.", "Coordinates of k are in the reciprocal axes of the conventional cell.", "The remaining notes are on the crystal's structure and ground state.", "In our tests on five chlorides and bromides, the gap in r²SCAN with a U was up to 1.5 eV too narrow.", "r²SCAN+U+rVV10 can choose the wrong magnetic order, or give one to a crystal that really has none."], "structure": {"cell": {"a": 8.435, "c": 14.776}, "sites": [["Cs", "4a", 0, 0, 0.25], ["Mn", "4b", 0, 0.5, 0.25], ["In", "8h", 0.1647, 0.6647, 0], ["Cl", "4c", 0, 0, 0], ["Cl", "16l", 0.1548, 0.6548, 0.3499]], "relaxed_in": "r²SCAN+U+rVV10 (U = 1.7 eV on Mn)", "starting_structure": "a calculated one from the Alexandria database"}, "values": {"refractive_index_at_long_wavelengths": 1.99, "electronic_permittivity": 3.97, "refractive_index_at_589_nm": 2.08, "refractive_index_at_589_nm_by_polarisation": {"across c": 2.09, "along c": 2.04}, "birefringence_at_long_wavelengths": 0.039, "birefringence_at_589_nm": 0.055, "abbe_number": 15, "onset_of_direct_absorption_at_1_per_μm_eV": 3.38, "onset_above_band_gap_eV": 0.04, "onset_of_direct_absorption_at_10_per_μm_eV": 4.13, "direct_absorption_at_589_nm_per_μm": 0, "efficiency_of_an_ideal_solar_cell_0.5_μm_thick_by_direct_absorption_percent": 1.8}, "ground_state": {"method": "r²SCAN+U+rVV10", "program": "dft", "energy_above_hull_meV_per_atom": 53, "magnetic_order": "antiferromagnetic"}, "notes_on_the_results": {"notes": ["Every transition is moved up by 0.50 eV, which makes the least direct gap 3.34 eV, as in HSE06. That is also its band gap.", "The transition across r²SCAN+U+rVV10's least direct gap, at the zone-boundary point k = (0, 0, 1), is allowed: its Kane energy 2|p|²/m is 1.18 eV, as a mean over polarisations (1.8 across c and 0.00 along c). That is summed over the 2 transitions within about 0.03 eV of the lowest.", "Some polarisation reaches 1 per μm at 3.36 eV, and at 4.01 eV all of them do, a spread of 0.64 eV. By axis, it is first reached at 3.36 eV across c and 4.01 eV along c.", "Up to 10 eV, the mean ε₂, smoothed by 0.1 eV, has peaks of 5.5 at 4.8 eV and 4.6 at 6.4 eV."]}, "run_times": {"this_property": ["HSE06 single point with band energies (18 atoms, 16 k-points, bands at 1 k-point, spin-polarised): 66 s on 16 vCPUs (Intel Xeon).", "r²SCAN+U+rVV10 single point with independent-particle optics (18 atoms, 75 k-points, 188 bands, k·p interpolation between the k-points, spin-polarised): 39 s on 16 vCPUs (AMD EPYC).", "r²SCAN+U+rVV10 single point with independent-particle optics (18 atoms, 75 k-points, 1 k-point for the optics, 49 empty bands, spin-polarised): 77 s on 16 vCPUs (Intel Xeon).", "Together these used 49 vCPU-minutes."]}}